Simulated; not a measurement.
{"formula": "TiGeO4", "space_group": "P2_1/c", "property": "lattice thermal conductivity", "of": {"temperature_K": 300}, "method": {"name": "the phonons' Boltzmann equation with three-phonon, four-phonon and isotope scattering, and wave-like tunnelling between branches, on forces from r²SCAN", "program": "The DFT code, phono3py 4.13 and FourPhonon 1.3, with our own scripts for the force constants", "known_error": "In our test of r²SCAN near 300 K on 7 crystals with such strongly damped phonons, it was typically a factor of 1.4 from the measured value, and mostly too low. Our tests had no runs at half the displacements."}, "notes": ["The crystal is taken as perfectly ordered, and any mixing of its elements on one kind of site, as in a solid solution, would usually lower the conductivity, and greatly if their masses differ widely.", "The conductivity is a mean over directions, for the perfect lattice as it is at 0 K, whether or not that survives to this temperature.", "The force constants were fitted to the forces in 118 randomly displaced supercells, with Born charges found by perturbation theory with r²SCAN.", "The strongest bonds set the cubic forces' share, which says little of a loosely held atom.", "The carriers' medians are weighted by the heat that each mode carries, and that of the free path needn't be the product of the other two. These medians follow whichever modes still carry the heat, so more scattering can raise them.", "Branches are counted from the lowest at each wavevector.", "The phonons' mesh has 729 wavevectors, and a listed mode's share of the heat is that of all its equivalent wavevectors together. The modes nearest Γ also stand for the longer waves that the mesh misses, so their shares, and those of the lowest frequencies, depend on the mesh.", "Tunnelling between branches is in the conductivity, and is left out of the shares of the heat and of the medians.", "The grains' walls are taken to scatter every phonon. The values by axis within one grain have the bulk crystal's tunnelling.", "Wavevectors q are in the reciprocal axes of the conventional cell.", "The remaining notes are on the crystal's structure and ground state.", "The gap in r²SCAN is typically 20 to 30% too narrow, by our tests."], "caution": "Some of these results are doubtful; see the notes after them.", "values": {"conductivity_W_per_m_K": 6.0, "conductivity_by_axis_W_per_m_K": {"a": 5.5, "b": 5.6, "c": 6.6}, "principal_conductivities_W_per_m_K": [5.4, 5.6, 7.1], "isotopically_pure_conductivity_W_per_m_K": 6.1, "conductivity_in_100_nm_grains_W_per_m_K": 5.3, "conductivity_by_axis_within_one_100_nm_grain_W_per_m_K": {"a": 4.8, "b": 4.8, "c": 5.7}, "frequency_below_which_heat_is_carried_in_100_nm_grains_cm-1": {"50%": 161, "90%": 336}, "percent_of_heat_by_the_lowest_three_branches_in_100_nm_grains": 38, "lattice_thermal_diffusivity_mm2_per_s": 2.0, "isochoric_heat_capacity_MJ_per_m3_K": 3.01, "heat_carriers": {"median_free_path_nm": 4.6, "median_speed_km_per_s": 4.3, "median_lifetime_ps": 1.2, "percent_of_heat_capacity_that_carries_half_the_heat": 3.9}, "frequency_below_which_heat_is_carried_cm-1": {"50%": 143, "90%": 319}, "percent_of_heat_by_frequency_cm-1": {"0 to 50": 13, "50 to 100": 23, "100 to 150": 17, "150 to 200": 17, "200 to 250": 12, "250 to 300": 7, "300 to 350": 5, "350 to 400": 3, "over 400": 5}, "percent_of_heat_by_branch": {"1": 20, "2": 13, "3": 12, "4": 8, "5": 9, "6": 6, "7 to 36": 32}, "modes_that_carry_the_most_heat": [{"branch": 1, "at": "q = (1/9, 0, −1/9)", "equivalent_wavevectors": 2, "frequency_cm-1": 42, "speed_km_per_s": 4.9, "lifetime_ps": 31, "percent_of_heat": 2.5}, {"branch": 3, "at": "q = (0, 0, 1/9)", "equivalent_wavevectors": 2, "frequency_cm-1": 71, "speed_km_per_s": 9.4, "lifetime_ps": 8.2, "percent_of_heat": 2.3}, {"branch": 1, "at": "q = (0, 1/9, 0)", "equivalent_wavevectors": 2, "frequency_cm-1": 42, "speed_km_per_s": 4.9, "lifetime_ps": 23, "percent_of_heat": 2.1}, {"branch": 1, "at": "q = (1/9, 0, 0)", "equivalent_wavevectors": 2, "frequency_cm-1": 36, "speed_km_per_s": 4.6, "lifetime_ps": 31, "percent_of_heat": 2.1}, {"branch": 1, "at": "q = (0, 0, 1/9)", "equivalent_wavevectors": 2, "frequency_cm-1": 35, "speed_km_per_s": 4.6, "lifetime_ps": 28, "percent_of_heat": 1.9}, {"branch": 3, "at": "q = (0, 1/9, 0)", "equivalent_wavevectors": 2, "frequency_cm-1": 64, "speed_km_per_s": 7.6, "lifetime_ps": 7.4, "percent_of_heat": 1.7}, {"branch": 1, "at": "q = (1/9, 1/9, 0)", "equivalent_wavevectors": 4, "frequency_cm-1": 47, "speed_km_per_s": 4.4, "lifetime_ps": 13, "percent_of_heat": 1.5}, {"branch": 2, "at": "q = (1/9, 1/9, −1/9)", "equivalent_wavevectors": 4, "frequency_cm-1": 58, "speed_km_per_s": 4.5, "lifetime_ps": 10, "percent_of_heat": 1.3}], "heat_capacity_weighted_anharmonic_linewidth_percent_of_frequency": 4.6, "cubic_forces_at_classical_thermal_displacements_percent_of_harmonic": 13, "four_phonon_percent_of_heat_carrying_phonons_scattering": 15, "tunnelling_percent_of_conductivity": 16}, "structure": {"cell": {"a": 5.373, "b": 4.492, "c": 5.347, "beta": 113.47}, "sites": [["Ti", "2a", 0, 0, 0], ["Ge", "2d", 0.5, 0, 0.5], ["O", "4e", 0.1603, 0.1864, 0.3554], ["O", "4e", 0.3534, 0.7023, 0.6571]], "relaxed_in": "r²SCAN", "starting_structure": "a calculated one from the Alexandria database"}, "ground_state": {"method": "r²SCAN", "program": "dft", "energy_above_hull_meV_per_atom": 46, "magnetic_order": "none"}, "notes_on_the_results": {"notes": ["Each supercell was also run at half its displacements. The harmonic constants were fitted to the combination of both sets of forces in which the quartic ones cancel.", "The direction of the lowest principal value lies 9° from a.", "The conductivity would be 19% higher without four-phonon scattering, and 2% lower in the relaxation-time approximation.", "Our own correction for the longest sound waves, which phono3py's mesh samples poorly, gives 9% of the conductivity.", "Tunnelling isn't calculated again for the mean values without four-phonon scattering, with one isotope of each element and in grains, but is held at 0.94 W/(m K).", "By the fitted force constants, the lowest optical mode at Γ is 67 cm⁻¹, with 61% of its kinetic energy on Ti, 29% on Ge and 11% on O; and the lowest mode of the waves that double the cell, at q = (1/2, 1/2, 1/2), is 41 cm⁻¹, with 90% of its kinetic energy on Ti.", "At 300 K its phonons are strongly damped. Heat then also shifts their frequencies, which is left out, and can change the value by a third or more.", "A separate calculation of its harmonic spectrum, by frozen waves, found no imaginary mode at its own wavevectors."]}, "run_times": {"this_property": ["Drawing of randomly displaced supercells: 2 s on 4 vCPUs (AMD EPYC).", "r²SCAN single point, 86 runs: from 10 s (36 atoms, 24 k-points) to 30 s (60 atoms, 36 k-points) on 16 vCPUs (AMD EPYC), summing to 21 min.", "r²SCAN single point, 154 runs: from 16 s (36 atoms, 18 k-points) to 69 s (60 atoms, 16 k-points) on 4 vCPUs, summing to 83 min.", "r²SCAN DFPT permittivity and Born charges with their ground state (12 atoms, 120 k-points, further k-points of its own for the field's response): 22 s on 16 vCPUs (AMD EPYC).", "phono3py and FourPhonon, phonon Boltzmann transport with three-phonon scattering and randomly sampled four-phonon processes, after a fit of force constants to given forces (12 atoms, 729 three-phonon q-points): 9.2 min on 16 vCPUs (Intel Xeon).", "Together these used 14 vCPU-hours."]}}